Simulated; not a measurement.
{"formula": "Ti3SiC2", "space_group": "P6_3/mmc", "property": "sound speeds, the Debye temperature, and rough estimates of the thermal conductivity", "method": {"name": "Christoffel's equation for sound, starting from the crystal as relaxed in AM05", "program": "VASP 6.6.1", "run_in": "AM05", "by_quantity": ["Debye temperature, longitudinal speed of sound, transverse speed of sound: AM05, from the elastic constants"], "in_general": "The elastic constants, from strained cells in the ground state's own method, give the speeds and the Debye temperature. Cahill's model gives the conductivity of a glass, and Slack's formula a rough one for the crystal, with no scattering calculated and the anharmonicity guessed from Poisson's ratio. In our test on 51 measured crystals, with r²SCAN's elastic constants, Slack's was typically off by a factor of 2.6, either way. The ground state's own program gives the stresses. Our own scripts fit the elastic constants to them, and apply the published formulas."}, "structure": {"cell": {"a": 3.036, "c": 17.575}, "sites": [["Ti", "2a", 0, 0, 0], ["Ti", "4f", "1/3", "2/3", 0.1348], ["Si", "2b", 0, 0, 0.25], ["C", "4f", "1/3", "2/3", 0.5721]], "relaxed_in": "AM05", "starting_structure": "a measured one from the Crystallography Open Database"}, "values": {"longitudinal_sound_speed_of_a_polycrystal_in_km/s": 9.3, "shear_sound_speed_of_a_polycrystal_in_km/s": 5.72, "Debye_mean_of_the_sound_speeds_in_km/s": 6.31, "highest_sound_speed_in_any_direction_in_km/s": 9.46, "lowest_sound_speed_in_any_direction_in_km/s": 5.41, "acoustic_impedance_of_a_polycrystal_in_MRayl": 43.1, "Debye_temperature_from_the_elastic_constants_in_K": 827, "least_lattice_thermal_conductivity_at_300_K_by_Cahill's_model_in_W/(m_K)": 1.54, "lattice_thermal_conductivity_at_300_K_by_Slack's_formula_in_W/(m_K)": null}, "notes_on_the_results": {"notes": ["Sound, from the elastic constants by VASP's AM05: in a polycrystal 9.30 km/s lengthwise and 5.72 in shear, from a bulk modulus of 199 GPa, a shear modulus of 152 GPa and a density of 4.63 g/cm³. Its acoustic impedance is 43.1 MRayl.", "The three waves' speeds in km/s are 9.17, 6.00 and 5.65 along a; 9.00, 6.00 and 6.00 along c. Over all directions they range from 5.41 to 9.46.", "Debye temperature: 827 K, from a mean speed of 6.31 km/s, which is over the single crystal's directions and weights the slowest waves most.", "Cahill's model gives 1.54 W/(m K) at 300 K for the conductivity that its lattice would have as a glass, which is roughly the least that it could have.", "In AM05 it is a metal, whose electrons carry and scatter heat, so Slack's estimate is left out."]}, "run_times": {"this_calculation": ["The learned potential PET-OMat, finite-difference Hessian to precondition DFT's relaxation, 4 runs (12 atoms): 13 to 16 s each on 4 vCPUs (Intel Xeon), summing to 58 s.", "VASP, AM05 relaxation in a fixed cell for the elastic constants, 4 runs (12 atoms, 1,444 k-points, 3 steps): 4.8 to 35 min each on 16 vCPUs, summing to 70 min.", "Together these used 19 vCPU-hours."]}}